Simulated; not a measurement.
{"formula": "CaAlSiN3", "space_group": "P2_1", "property": "large polarons", "method": {"name": "r²SCAN, by Fröhlich's model and Feynman's solution of it, from the band masses, the Born charges and the vibrations at Γ", "program": "dft", "known_error": "In our tests on six simple semiconductors and halides, the electrons' coupling lay within 20% of the value that follows from measurements in five (listed by Devreese, arXiv:cond-mat/0004497) and was half of it in CuCl (whose measured phonon we took from memory), and holes, edges of d or f bands and compounds of Pb, Bi or Po weren't tested."}, "notes": ["Masses are in electron masses, at the polar phonons' energy from each band edge, and α is the Fröhlich coupling. The model leaves out short-range forces, which can trap a carrier whatever its α.", "Here k is in the reciprocal vectors of the cell that is given.", "The remaining notes are on the crystal's structure and ground state.", "The gap in r²SCAN is typically 20 to 30% too narrow, by our tests."], "structure": {"cell": {"a": 5.648, "b": 5.043, "c": 5.662, "beta": 119.6}, "sites": [["Ca", "2a", 0.1905, 0, 0.0059], ["Al", "2a", 0.1683, 0.4686, 0.6528], ["Si", "2a", 0.4833, 0.9722, 0.6499], ["N", "2a", 0.1739, 0.1059, 0.5836], ["N", "2a", 0.2604, 0.5061, 0.0166], ["N", "2a", 0.4213, 0.6305, 0.5672]], "relaxed_in": "r²SCAN", "starting_structure": "a guess, made by putting other elements into another crystal's structure, and relaxing or resizing it with learned potentials"}, "values": {"electron_frohlich_coupling": 1.92, "electron_polaron_binding_meV": 164, "electron_polaron_mass_m_e": 1.7, "hole_frohlich_coupling": 2.59, "hole_polaron_binding_meV": 221, "hole_polaron_mass_m_e": 3.9, "mean_longitudinal_polar_phonon_meV": 83}, "ground_state": {"method": "r²SCAN", "program": "dft", "energy_above_hull_meV_per_atom": 0, "magnetic_order": "none"}, "notes_on_the_results": {"notes": ["ε∞ is 4.40 and ε₀ is 10.6, and 1/ε∞ − 1/ε₀, as a mean over directions, is 0.133. The longitudinal polar modes that screen most lie between 33 and 125 meV. One mean stands for them only roughly.", "Electrons, at Γ: the conductivity mass is 1.1, and α uses ⟨√m⟩² = 1.2. Summed over the polar modes, α is 1.92, and with a mean phonon of 83 meV the length √(ħ/2mω) is 6.2 Å. The polaron is bound by 164 meV, and its mass is 1.7. With the band's anisotropy, the coupling adds to the polaron's mass, to first order, as α = 2.13 would in a round band. By direction and band, the masses run from about 0.77 to 2.9 or more, so one mass stands for them only roughly.", "Holes, at a point near k = (0, 0.17, 0): the conductivity mass is 2.2, and α uses ⟨√m⟩² = 2.1. Summed over the polar modes, α is 2.59, and with a mean phonon of 82 meV the length √(ħ/2mω) is 4.7 Å. The polaron is bound by 221 meV, and its mass is 3.9. With the band's anisotropy, the coupling adds to the polaron's mass, to first order, as α = 2.87 would in a round band. By direction and band, the masses run from about 1.1 to 4.0 or more, so one mass stands for them only roughly. So heavy a carrier, with so short a length, may really be a small polaron, which this model doesn't describe. At Γ the valence bands are within 0.03 eV of this edge, which a parabola with that conductivity mass wouldn't be, so the holes' values are rough.", "Each band within 0.12 eV of an edge is calculated out to 0.4 Å⁻¹ from it, and interpolated smoothly between the calculated directions. The conductivity mass is from the carriers' mean squared speed in those bands, by Boltzmann's weights. Their kT is set to two fifths of the phonons' energy, so that a parabolic band's current would be carried at that energy.", "For the coupling and the range of masses, a band is taken as a parabola in each direction, which understates α and the polaron's mass where it flattens further out. Where it doesn't reach the phonons' energy, the parabola is fitted where it comes nearest to that, and is rough. In the coupling, a split-off band counts by its Boltzmann factor at 300 K, or is left out if it's over 0.04 eV away and flat in some direction. A polaron's mass is the conductivity mass times the factor that Feynman's whole solution gives for the ellipsoid that best fits its band."]}, "run_times": {"this_property": ["r²SCAN DFPT Γ-point phonons, permittivity and Born charges with their ground state (12 atoms, 64 k-points, further k-points of its own for the field's response): 24 s on 16 vCPUs (AMD EPYC).", "r²SCAN single point with band energies, 3 runs (12 atoms, 64 k-points): from 8 s (bands at 1 k-point) to 17 s (bands at 105 k-points) on 4 vCPUs (AMD EPYC), summing to 34 s.", "r²SCAN single point with band energies (12 atoms, 64 k-points, bands at 197 k-points): 11 s on 16 vCPUs (AMD EPYC).", "Together these used 12 vCPU-minutes."]}}